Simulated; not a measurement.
{"property": "capture of carriers at a defect's level", "host": "silicon", "formula": "Si", "space_group": "Fd-3m", "defect": "S on a site of Si next to Sn on a site of Si", "symbol": "S_Si–Sn_Si", "level": "(+1/0)", "series": ["Capture at the levels of S_Si–Sn_Si in silicon", "Capture at the (+1/0) level of S_Si in silicon, alone and with a neighbouring defect", "Capture at the (+1/0) level of Sn_Si in silicon, alone and with a neighbouring defect"], "method": "Every value is calculated by DFT, and not measured, in our plane-wave PAW DFT code. Each is under its method's name: the screened hybrid HSE06; DD-r²SCAN, which is r²SCAN with a share of 1/ε∞ = 0.089 of unscreened exact exchange; the middle-range hybrid HISS; or plain r²SCAN, whose gap is too narrow. The cell has 216 sites, on r²SCAN's lattice, with a shifted 2×2×2 k-mesh and smooth cutoffs centred on 300 eV (HSE06 and HISS) and 330 eV (DD-r²SCAN and r²SCAN). Each charge's start came from a search of many sites, shapes and spins in r²SCAN and HSE06, on an earlier build. HSE06 relaxed those starts. To find two states that a downhill path joins, one charge's structure is then given the other charge and relaxed. Each method relaxed both states at those spins, and followed each along the line through the minima, with closed shells kept unpolarised. Lower electronic states were searched for at both minima's structures, and not at the other points. The points take a looser SCF tolerance than the default, which moved a test's energy by under 0.2 meV. Where the carrier leaves its orbital on the defect, the difference of the two curves is extended as a straight line. Levels have Kumagai and Oba's correction (Phys. Rev. B 89, 195205), and count from that method's own band edges. Cross-sections follow Alkauskas, Yan and Van de Walle (Phys. Rev. B 90, 075202), on each method's anharmonic curves. All take HSE06's electron–phonon coupling with the bands within 26 meV of the edge, uncorrected for the cell's charge, and a point charge's Sommerfeld factor at HSE06's harmonic mean mass. That analysis is by our own code. There is no spin–orbit coupling, dispersion term, vibrational entropy or narrowing of the gap by vibrations.", "lab_check": {"result": "This kind missed most of the marks that were set before it was compared with measurements. Only its levels passed. The figures are HSE06's, mostly for Si, Ge and GaN, and no gate oxide or silicon nitride was checked.", "levels": "Passed in HSE06 and DD-r²SCAN, and missed in the other two. 55 of 57 were found, and missed by 0.13 eV on average (10% of the gap), and by up to 0.67. DD-r²SCAN's missed by 0.13, HISS's by 0.18 and r²SCAN's by 0.28. Differences within a host missed by 0.14 eV, which is 90% of their mean size, though those over 0.2 eV had the right sign in 93% of pairs. The only three in oxides (Ga₂O₃ and ZnO) were all about 0.4 eV too shallow (34 to 71% of their depth). HSE06's gaps of GaN and AlN are 8% too narrow, and the other hybrids' 5 to 16% too wide. Oxides' gaps may be further off.", "relaxation_energies": "Missed. 20 were too large by 0.17 eV on average (53% of the measured mean), as an offset and not a factor, and the other hybrids' were larger still. In GaN about 0.07 eV of that comes from how the measured ones are defined. Changes within a host were good to 28%, and those over 0.1 eV had the right sign in 96% of pairs. Ten phonon energies were 37% too low, largely as they leave out the ions beyond the cell.", "light": "Missed. All 16 energies were too low, by 0.45 eV on average (17%; DD-r²SCAN's missed by 12% and HISS's by 11%) and by up to 1.3 in ZnO, though changes over 0.2 eV within a host all had the right sign. Ten widths in GaN were within 11% on average, but their order was unreliable.", "cross_sections": "Missed badly. 30 of 44 got a value. The 16 that release under three times their relaxation energy were off by a median factor of 10, and by up to 10⁵. The other 14 were off by a median factor of about 6,000, and by up to 10¹⁰ or more, nearly all too low, as were all 7 at attractive centres.", "barriers": "Missed. The cross-sections' own had a value for only 11, which missed by 0.02 eV on average, or as much as their size. Of the 16 classical barriers on the curves, 8 were under 0.1 eV, and the rest were 0.12 to 2.3 eV. So a high barrier or a small cross-section here doesn't show that the real capture is slow."}, "known_error": "A random sample, of 69 levels of 25 defects, was repeated in HSE06 in a cell about twice as large, at one k-point. In gaps over 2 eV the levels moved by 0.3% of the gap on average, the relaxation energies by 1.5% of their mean and the barriers by 5% of theirs. In narrower gaps those were 1.3%, 7% and 27%, the last mostly in a few cases. Cross-sections typically moved under twofold, but at worst by over 10⁵ (in Ge). By the later, fuller set of those repeats, about one in nine distances between the minima, and one in seven Huang–Rhys factors, moved by 10% or more. Searching 26 crossings in all coordinates changed their barriers by about 20% of their mean, and lowered 5 by over 0.1 eV. In a small cell, VASP's HSE06 repeated 172 sums of the two relaxation energies to 0.3% of their mean in the wider gaps, and to 0.5% in the narrower. In one more it ended in another electronic state, and was 55% higher. A barrier that rests on an extended curve is rough. Searching 61 defects again, with three times the random moves, found a lower state at 7 of their 183 stable charges (4%).", "definitions": "Q is the mass-weighted distance along the straight line from the higher charge's minimum (x = 0) to the lower's (x = 1). A charge's relaxation energy is its energy at the other's structure above its own minimum. Its phonon energy is from the cell's curvature along Q about that minimum, and its Huang–Rhys factor counts the phonons in its relaxation. A barrier on the curves is the least classical energy at which the two states meet, with the carrier at its band's edge. Tunnelling or a crossing off the line can make a real activation energy far lower, and a repulsive centre's field adds to it. Marcus's is (released − λ)²/4λ, for the mean relaxation energy λ, where the two are within twofold. A capture is inverted if it releases more than the final charge's relaxation energy. Light's energies are vertical ones, between the level and that band's edge. They're given where they lie in the gap and both charges keep the carrier on the defect, and don't show that it glows. A width is at half height, for a Gaussian. It takes one vibration along the line for all those in the cell, and so is narrower than they would give wherever soft and stiff ones both take part. A cross-section is for direct capture by many phonons alone, into one final structure, and is the coefficient over √(3kT/m), with the density-of-states mass. It leaves out capture through excited or hydrogen-like states, other vibrations, Auger capture and light, so a real one can be far larger. The carrier is taken to be in its band, though many oxides trap holes by themselves. A host's atom between the sites, with an empty site beside it, has sometimes just swung aside by about 1 Å, with its bonds whole. A small v is a vacancy.", "band_gap_eV": {"HSE06": 1.14, "DD-r²SCAN": 1.15, "HISS": 1.42, "r²SCAN": 0.77}, "level_above_valence_band_eV": {"HSE06": 0.96, "DD-r²SCAN": 0.92, "HISS": 1.24, "r²SCAN": 0.63}, "distance_between_the_minima_u½Å": {"HSE06": 0.39, "DD-r²SCAN": 0.37, "HISS": 0.35, "r²SCAN": 0.33}, "longest_move_of_an_atom_Å": {"HSE06": 0.02, "DD-r²SCAN": 0.02, "HISS": 0.02, "r²SCAN": 0.02}, "states": [{"charge": 1, "net_spin_μB": 1, "structure_in_HSE06": "One Sn lies on a 4-fold site of Si, with 3 Si at 2.53 Å and 1 S at 2.66 Å. One S lies on a 4-fold site of Si, with 3 Si at 2.41 Å and 1 Sn at 2.66 Å. Those two atoms are 2.66 Å apart.", "relaxation_energy_eV": {"HSE06": 0.02, "DD-r²SCAN": 0.02, "HISS": 0.02, "r²SCAN": 0.01}, "phonon_energy_meV": {"HSE06": 31, "DD-r²SCAN": 33, "HISS": 34, "r²SCAN": 33}, "Huang_Rhys_factor": {"HSE06": 0.57, "DD-r²SCAN": 0.53, "HISS": 0.51, "r²SCAN": 0.43}}, {"charge": 0, "net_spin_μB": 0, "structure_in_HSE06": "One Sn lies on a 4-fold site of Si, with 3 Si at 2.52 Å and 1 S at 2.66 Å. One S lies on a 4-fold site of Si, with 3 Si at 2.43 Å and 1 Sn at 2.66 Å. Those two atoms are 2.66 Å apart.", "relaxation_energy_eV": {"HSE06": 0.02, "DD-r²SCAN": 0.02, "HISS": 0.02, "r²SCAN": 0.01}, "phonon_energy_meV": {"HSE06": 30, "DD-r²SCAN": 33, "HISS": 33, "r²SCAN": 32}, "Huang_Rhys_factor": {"HSE06": 0.56, "DD-r²SCAN": 0.53, "HISS": 0.49, "r²SCAN": 0.42}}], "electron_capture": {"reaction": "S_Si–Sn_Si(+1) + e⁻ → S_Si–Sn_Si(0)", "centre": "attractive", "energy_released_eV": {"HSE06": 0.18, "DD-r²SCAN": 0.23, "HISS": 0.18, "r²SCAN": 0.14}, "barrier_rests_on_an_extended_curve_in": "HSE06, DD-r²SCAN and HISS", "barrier_on_the_curves_eV": {"HSE06": 0.73, "DD-r²SCAN": 1.33, "HISS": 0.68, "r²SCAN": 0.55}, "Marcus's_barrier_eV": {"HSE06": 0.38, "DD-r²SCAN": 0.65, "HISS": 0.38, "r²SCAN": 0.31}, "emitted_light_eV": {"HSE06": 0.16, "DD-r²SCAN": 0.21, "HISS": 0.16, "r²SCAN": 0.13}, "its_width_at_0_K_eV": {"HSE06": 0.05, "DD-r²SCAN": 0.06, "HISS": 0.05, "r²SCAN": 0.05}, "absorbed_light_that_frees_the_carrier_eV": {"HSE06": 0.2, "DD-r²SCAN": 0.25, "HISS": 0.19, "r²SCAN": 0.16}, "doubts_on_the_cross_section": "In HSE06 the capture releases over three times its relaxation energy, where one vibration gives far too little, and other routes usually take over. An attractive centre often captures much faster through its hydrogen-like states.", "direct_multiphonon_cross_section_at_300_K_cm²": {"HSE06": 3.1e-16, "DD-r²SCAN": 1.8e-17, "HISS": 4.8e-16, "r²SCAN": 1.5e-15}, "its_range_among_the_hybrids_in_decades": 1.4, "in_HSE06": {"coupling_eV_per_u½Å": 0.038, "coupling_taken_at": "S_Si–Sn_Si(+1)", "Sommerfeld_factor_at_300_K": 7.4, "coefficient_at_300_K_cm³_per_s": 6.4e-09, "cross_section_cm²": {"150 K": 2.2e-16, "450 K": 5.1e-16}, "its_activation_energy_near_300_K_eV": 0.03}}, "hole_capture": {"reaction": "S_Si–Sn_Si(0) + h⁺ → S_Si–Sn_Si(+1)", "centre": "neutral", "energy_released_eV": {"HSE06": 0.96, "DD-r²SCAN": 0.92, "HISS": 1.24, "r²SCAN": 0.63}, "barrier_on_the_curves_eV": {"HSE06": "over 2.5", "DD-r²SCAN": "over 2.5", "HISS": "over 2.5", "r²SCAN": "over 2.5"}, "Marcus's_barrier_eV": {"HSE06": "over 2.5", "DD-r²SCAN": "over 2.5", "HISS": "over 2.5", "r²SCAN": "over 2.5"}, "emitted_light_eV": {"HSE06": 0.94, "DD-r²SCAN": 0.9, "HISS": 1.22, "r²SCAN": 0.62}, "its_width_at_0_K_eV": {"HSE06": 0.06, "DD-r²SCAN": 0.06, "HISS": 0.06, "r²SCAN": 0.05}, "absorbed_light_that_frees_the_carrier_eV": {"HSE06": 0.97, "DD-r²SCAN": 0.94, "HISS": 1.26, "r²SCAN": 0.64}, "doubts_on_the_cross_section": "In HSE06 the capture releases over three times its relaxation energy, where one vibration gives far too little, and other routes usually take over.", "direct_multiphonon_cross_section_at_300_K_cm²": {"HSE06": "under 1e-24", "DD-r²SCAN": "under 1e-24", "HISS": "under 1e-24", "r²SCAN": "under 1e-24"}, "in_HSE06": {"coupling_eV_per_u½Å": 0.0024, "coupling_taken_at": "S_Si–Sn_Si(+1)", "Sommerfeld_factor_at_300_K": 1.0}}, "agreement_between_methods": {"the_level_lies": {"in the gap's upper half": "HSE06, DD-r²SCAN, HISS and r²SCAN"}, "the_lower_barrier_on_the_curves_is": {"the electron's": "HSE06, DD-r²SCAN, HISS and r²SCAN"}, "the_electron's_capture_is": {"inverted": "HSE06, DD-r²SCAN, HISS and r²SCAN"}, "the_hole's_capture_is": {"inverted": "HSE06, DD-r²SCAN, HISS and r²SCAN"}, "range_of_λ_among_the_hybrids_as_percent_of_its_mean": 5}, "atoms_in_HSE06": {"orbital_that_takes_the_carrier": "By Löwdin's projections at x = 0.5 and one k-point, which can make like atoms differ, it has 12% on Si3 (mostly p), 11% on Si1 (mostly p), 9% on Si2 (mostly p), 9% on Sn1 (mostly p) and 9% on S1 (mostly s), and 18% on the half of the atoms that is furthest from the defect.", "bonds_and_near_distances_that_change_most_Å_from_+1_to_0": ["Si3–S1 2.411 → 2.433", "Si2–S1 2.410 → 2.428", "Si1–S1 2.409 → 2.426", "Si3–Si9 2.350 → 2.336", "Si3–Si8 2.350 → 2.336", "Si7–Si2 2.350 → 2.336"], "columns": "atom | place at x = 0, in Å from the defect's middle | move to x = 1, in Å | moments at x = 0 and 1, in μB", "nearest_atoms": ["Sn1 | 0.77 0.77 -0.77 | -0.01 -0.01 0.01 | 0.07 0.00", "S1 | -0.77 -0.77 0.77 | -0.01 0.00 0.01 | 0.06 0.00", "Si1 | -2.09 0.75 2.09 | -0.01 0.02 0.01 | 0.10 0.00", "Si2 | 0.75 -2.09 2.09 | 0.02 -0.01 0.01 | 0.10 0.00", "Si3 | -2.09 -2.09 -0.75 | -0.01 -0.01 -0.02 | 0.10 0.00", "Si4 | 2.17 2.17 0.80 | -0.01 -0.01 -0.01 | 0.01 0.00", "Si5 | 2.17 -0.81 -2.17 | -0.01 0.01 0.01 | 0.01 0.00", "Si6 | -0.80 2.17 -2.17 | 0.01 -0.01 0.01 | 0.01 0.00", "Si7 | 2.06 -0.64 3.39 | 0.00 -0.01 0.00 | 0.02 0.00", "Si8 | -0.64 -3.39 -2.07 | -0.01 0.00 0.00 | 0.02 0.00", "Si9 | -3.39 -0.64 -2.07 | 0.00 -0.01 0.00 | 0.02 0.00"]}, "curves_in_HSE06": {"columns": "x | Q in u½Å | the cell's energy in eV above its own minimum, of S_Si–Sn_Si(+1) | of S_Si–Sn_Si(0). Brackets mark a point that the curve leaves out, as one charge's electrons are changing their state there or before it, and a dash one that wasn't obtained.", "points": ["-12.36 | -4.85 | 2.610 | –", "-9.04 | -3.54 | 1.398 | (1.606)", "-5.86 | -2.30 | 0.594 | 0.764", "-2.80 | -1.10 | 0.137 | 0.240", "0.00 | 0.00 | 0.000 | 0.017", "0.50 | 0.20 | 0.004 | 0.004", "1.00 | 0.39 | 0.018 | 0.000", "3.87 | 1.52 | 0.271 | 0.143", "6.86 | 2.69 | 0.857 | 0.606", "9.87 | 3.87 | 1.784 | 1.404", "13.00 | 5.10 | 3.117 | 2.603"]}, "host_crystal": {"primitive_cell_Å": ["0.0000 2.7221 -2.7221", "-2.7221 -2.7221 0.0000", "0.0000 2.7221 2.7221"], "supercell_matrix": [[-3, -6, -3], [-3, 0, 3], [-3, 0, -3]], "nearest_image_Å": 16.3, "means_over_directions_in_HSE06": {"optical_permittivity": 11.22, "static_permittivity": 11.2}, "masses_of_one_band_and_valley_in_HSE06": {"electron": {"density_of_states": 0.32, "harmonic_mean": 0.26}, "hole": {"density_of_states": 0.57, "harmonic_mean": 0.22}}}, "run_times": ["HSE06 relaxation and search for lower electronic states in our DFT code, 3 runs (216 atoms): 27 to 32 s each on one H200.", "HSE06 in our DFT code: both charges' relaxations, the points of both curves, and the searches for lower electronic states (216 atoms): 256 s on one H100.", "HSE06 relaxation of the perfect supercell, and band edges in the primitive cell, in our DFT code (216 atoms): 23 s on one H200.", "HSE06 electron–phonon couplings with the band edges in our DFT code (216 atoms): 228 s on one H100.", "DD-r²SCAN in our DFT code: both charges' relaxations, the points of both curves, and the searches for lower electronic states (216 atoms): 372 s on one H100.", "DD-r²SCAN relaxation of the perfect supercell, and band edges in the primitive cell, in our DFT code (216 atoms): 18 s on one H200.", "HISS in our DFT code: both charges' relaxations, the points of both curves, and the searches for lower electronic states (216 atoms): 280 s on one H100.", "HISS relaxation of the perfect supercell, and band edges in the primitive cell, in our DFT code (216 atoms): 29 s on one H100.", "r²SCAN in our DFT code: both charges' relaxations, the points of both curves, and the searches for lower electronic states (216 atoms): 3,334 s on 32 vCPUs (Intel Xeon).", "r²SCAN relaxation of the perfect supercell, and band edges in the primitive cell, in our DFT code (216 atoms): 31 s on 32 vCPUs (AMD EPYC)."]}